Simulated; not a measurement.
{"formula": "AuInS2", "space_group": "Ibam", "property": "Bader charges", "method": {"name": "r²SCAN+rVV10, with Bader's analysis of the density", "program": "our DFT code", "known_error": "In our tests on over 100 crystals, our DFT code's and VASP's mean charges of an element differed by 0.01 e in the median, and by about 0.3 e at most, in perchlorates, where our DFT code's match a calculation with all the electrons."}, "notes": ["A Bader charge is not an oxidation state: in a salt it's usually smaller, and in an alloy it also counts how the atoms share the space.", "Our own script averages the atoms' charges, and gives any maximum of the density on a bond between two like atoms of a non-metal or metalloid to those atoms.", "The values leave out spin–orbit coupling.", "The remaining notes are on the crystal's structure and ground state.", "The gap in r²SCAN+rVV10 is typically 20 to 30% too narrow, by our tests."], "structure": {"cell": {"a": 6.471, "b": 8.847, "c": 6.653}, "sites": [["Au", "4c", 0, 0, 0], ["In", "4b", 0.5, 0, 0.25], ["S", "8j", 0.2056, 0.351, 0]], "relaxed_in": "r²SCAN+rVV10", "starting_structure": "a calculated one from the Alexandria database"}, "values": {"mean_charges_e": {"Au": 0.11, "In": 1.33, "S": -0.72}, "mean_basin_volumes_Å3": {"Au": 25.9, "In": 17.8, "S": 25.8}}, "ground_state": {"method": "r²SCAN+rVV10", "program": "our DFT code", "energy_above_hull_meV_per_atom": 29, "magnetic_order": "none"}, "notes_on_the_results": {"notes": ["The remaining notes are on the crystal's structure and ground state.", "The crystal lies 29 meV per atom above another structure of this formula, one from OQMD in space group R-3m."]}, "run_times": {"this_property": ["Our DFT code, r²SCAN+rVV10 single point with Bader charges (8 atoms, 192 k-points): 19 s on 4 vCPUs (AMD EPYC)."]}}